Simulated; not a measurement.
{"formula": "Sr2Cu4AuAs3", "space_group": "P-4m2", "property": "Mössbauer parameters", "of": {"nucleus": "197Au"}, "method": {"name": "r²SCAN", "program": "dft", "known_error": "Those of linear gold(I) were 11 to 38% too small, and those of square-planar gold(III) up to 1.9 mm/s off, most of all where the measured one is near zero."}, "notes": ["Spin–orbit coupling is left out, which can move the gradients at and beside Au. In our tests it moved some heavy elements' by next to nothing, and Bi's in Bi₂Se₃ by over half.", "The line was fitted to shifts from −1.47 to +2.45 mm/s, so one outside that range may be further off."], "structure": {"cell": {"a": 4.312, "c": 10.117}, "sites": [["Sr", "2g", 0, 0.5, 0.2443], ["Cu", "1a", 0, 0, 0], ["Cu", "1b", 0.5, 0.5, 0], ["Cu", "2g", 0, 0.5, 0.6327], ["Au", "1c", 0.5, 0.5, 0.5], ["As", "1d", 0, 0, 0.5], ["As", "2g", 0, 0.5, 0.8692]], "relaxed_in": "r²SCAN", "starting_structure": "a calculated one from the Alexandria database"}, "values": {"sites": {"Au": {"isomer_shift_mm_per_s": null, "quadrupole_splitting_mm_per_s": 2.45, "Vzz_1e21_V_per_m2": 23.1, "asymmetry": 0, "Vzz_axis": "along c"}}}, "ground_state": {"method": "r²SCAN", "program": "dft", "energy_above_hull_meV_per_atom": 51, "magnetic_order": "none"}, "notes_on_the_results": {"notes": ["The parameters are for atoms at rest. Velocities are for the γ ray of 77.3 keV. The splitting has the sign of eQVzz, for the ground level's tabulated quadrupole moment Q of +547 mb (Stone, IAEA, INDC(NDS)-0833, 2021).", "At Au the isomer shift comes out as +3.84 mm/s.", "By Löwdin's projections in the DFT code, Au's d orbitals hold 9.74 electrons, and dxy + dx²−y² − (dxz + dyz)/2 − dz² is 0.00, with z along the axis of Vzz. These counts move charge from anions to cations, so they compare only between sites with like neighbours, and to about 0.03 electron. A positive imbalance makes Vzz more positive, but uneven p orbitals, which aren't counted, often outweigh it.", "The isomer shift is against a source in Pt, from the density at the nucleus by a straight line that is fitted to the measured shifts of 12 sites. It misses those by nearly a fifth of their range, so the shift isn't given as a value."]}, "run_times": {"this_property": ["r²SCAN single point with electric field gradients (10 atoms, 2,250 k-points): 90 s on 4 vCPUs (Intel Xeon).", "r²SCAN single point with electric field gradients on a coarser k-mesh as a check (10 atoms, 968 k-points): 1.7 min on 4 vCPUs (Intel Xeon).", "r²SCAN single point (10 atoms, 486 k-points): 52 s on 4 vCPUs (AMD EPYC).", "Together these used 16 vCPU-minutes."]}}